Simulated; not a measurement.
{"formula": "Sc2RuAg3", "space_group": "P4/mmm", "property": "surface energy and work function", "of": {"face": "(0 0 1)", "termination": "half a plane of Ag, with Ag at 1.61 Å and Sc at 3.43 Å beneath it as cut"}, "method": {"name": "r²SCAN on a slab", "program": "dft", "known_error": "In our r²SCAN tests, work functions were 0.2 eV too low on average and up to 0.7 (37 faces of 16 crystals), and five elements' mean surface energies within 21% of measurement; compounds' are untested."}, "notes": ["The surface stress is rough: in our test on one face of a metal, it went from 0.8 to 1.9 N/m with the mesh and the thickness.", "The cut leaves half of one plane on each side, and a face that ends in a whole plane can have very different values.", "The cut breaks 55.6 Ag–Ag (2.83 to 3.29 Å) and 9.3 Sc–Ag (3.43 Å) bonds per nm², for the two new faces together.", "The slab is bare and stoichiometric. A learned potential (PET-OMat) chose its cut and starting positions, from which r²SCAN relaxed it. A reconstruction may have been missed, and no other thickness was tried."], "values": {"surface_energy_J_per_m2": 1.09, "work_function_eV": 3.93, "tensile_surface_stress_averaged_over_directions_N_per_m": 1.3, "outer_atoms_move_out_from_slab_middle_A": {"Ag": -0.3}}, "structure": {"cell": {"a": 3.286, "c": 9.883}, "sites": [["Sc", "2g", 0, 0, 0.1532], ["Ru", "1c", 0.5, 0.5, 0], ["Ag", "1b", 0, 0, 0.5], ["Ag", "2h", 0.5, 0.5, 0.3366]], "relaxed_in": "r²SCAN", "starting_structure": "a calculated one, made by putting other elements into a structure from the Materials Project or the Crystallography Open Database and relaxing it with the learned potential PET-OMat", "slab": {"atoms": 24, "thickness_A": 19.8, "surface_cell": {"a": 3.29, "b": 6.57, "gamma": 90.0}}}, "ground_state": {"method": "r²SCAN", "program": "dft", "energy_above_hull_meV_per_atom": 12, "magnetic_order": "none"}, "notes_on_the_results": {"notes": ["Another cut of this face gives 1.07 J/m², as the mean of its two sides."]}, "run_times": {"this_property": ["The learned potential PET-OMat, first guess at the structure, which DFT may not use (6 atoms): 9 s on 4 vCPUs (AMD EPYC).", "The learned potential PET-OMat, screening and relaxations of candidate slabs, 3 runs (at most 112 atoms): from 47 s (1 face) to 3.8 min (14 faces) on 16 vCPUs (AMD EPYC), summing to 5.4 min.", "r²SCAN relaxation in a fixed cell, 6 runs (cell with vacuum): from 9 s (12 atoms, 121 k-points, 4 steps) to 90 s (60 atoms, 24 k-points, 6 steps) on 16 vCPUs (AMD EPYC), summing to 5.2 min.", "r²SCAN single point, 4 runs: from 15 s (6 atoms, 2,023 k-points) to 44 s (12 atoms, 289 k-points, cell with vacuum) on 4 vCPUs (AMD EPYC), summing to 2.2 min.", "r²SCAN single point, 8 runs: from 16 s (12 atoms, 1,071 k-points) to 2.0 min (30 atoms, 102 k-points, cell with vacuum) on 16 vCPUs, summing to 7.3 min.", "Together these used 4.9 vCPU-hours.", "These runs were for 6 cuts of its faces together."]}}